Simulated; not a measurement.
{"title": "On β-ZrF₄(100) with one added ZrF₄ unit, one Zr atom takes 2 CF₃COO in exchange for the surface's halide", "sort": "ligand exchange", "process": "A model of a step in thermal atomic layer etching. Materials and reagents are varied systematically, so this pair needn't be a known or workable etch.", "surface": "β-ZrF₄(100) with one added ZrF₄ unit. The reacting atom is the added Zr. As prepared it has 6 F as neighbours, of which 2 F are terminal. But the starting surface here is a rebuilt form that a search found, 0.06 eV below the prepared one in r²SCAN+rVV10, in which the Zr atom has 6 F as neighbours.", "notation": "Each energy is that of its equation's right side less the left, so it's negative where energy is released. What isn't in square brackets is a gas.", "series": [{"series": "On fluorides and fluorinated surfaces, a metal atom takes 2 CF₃COO in exchange for the surface's halide", "what_changes": "the surface", "here": "β-ZrF₄(100) with one added ZrF₄ unit"}, {"series": "On β-ZrF₄(100) with one added ZrF₄ unit, one Zr atom takes 2 of an anionic ligand in exchange for the surface's halide", "what_changes": "the ligand", "here": "CF₃COO"}, {"series": "On β-ZrF₄(100) with one added ZrF₄ unit, one Zr atom takes one CF₃COO after another", "what_changes": "their number", "here": 2}], "method": {"slab": "The slab was cut from the crystal, at r²SCAN+rVV10's lattice, as a stoichiometric and nonpolar one whose ending the learned potential PET-MAD chose. Both its sides were relaxed in r²SCAN+rVV10 before its lowest atoms were held. One formula unit was then put on top, in the lowest place that the potential found, as a model of a rough surface. A search with that potential then led to a lower form of its top, which DFT confirmed and relaxed. For this record DFT relaxed all but the 54 held atoms of the slab's 165 (Zr₃₃F₁₃₂), in a periodic cell of 12.59 by 12.59 Å at 75° (1.54 nm²) that is 35 Å high.", "dft": "Plane-wave PAW DFT in our DFT code, with a cutoff of 570 eV (around which the plane waves fade out), the Γ point alone, Gaussian smearing of 0.02 eV and a dipole correction. Each gas is one molecule in a box, at the same cutoff. Structures were converged on r²SCAN+rVV10's own forces, to 0.03 eV/Å unless a doubt says otherwise, by our optimiser, in which a learned potential only chooses the next point. Each energy is then a single point with a search for lower electronic states, magnetic ones included. The values in HSE06-D3(BJ), rev-vdW-DF2, RPBE and ωB97M-V are such single points on r²SCAN+rVV10's structures, and not those methods' own minima or saddles. RPBE has no dispersion term, so can put a state that dispersion binds, as it does a large adsorbed molecule, far too high.", "search": "Each changed surface was searched with the potential PET-MAD-S 1.6, learned from r²SCAN without spin, with D3(BJ) added, in 144 to 576 relaxations from random starts, short hot dynamics, ligands placed anew and hops of anions. Only forms in which every ligand is whole and bonded to the reacting atom, and no other metal atom has moved by over 1.6 Å, were counted. Those counts include a deeper search, from new starts and with more moves of anions, for the surface with 2 CF₃COO on its Zr atom and 2 F fewer and the surface without its Zr atom and 4 F. The vacancy was also searched without the limit on moves, which gained 0.1 eV at most. More starts were then made from these states' forms and their relatives' (with other ligands, or more or fewer, on this slab or a like one), and most were first relaxed and ranked with a second learned potential. Such a start led DFT to the given form of [the starting surface] and [the surface with 1 CF₃COO on its Zr atom and 1 F fewer]. This record's counts and times leave out that ranking, and the starts that weren't kept. Molecules' shapes and spins were searched with the learned potential OrbMol-v2. DFT relaxed the lowest one or few of each, and its own lowest is given. A lower form may exist.", "crystal": "The bulk crystal is ZrF₄ in the space group C2/c, relaxed in r²SCAN+rVV10, with a 3×3×4 mesh of k-points."}, "known_errors": ["This sort missed our check against the temperatures at which chlorosilanes and TiCl₄ begin to etch fluoride powders, which tests only an order. Over 17 cases, the energy of an atom's whole removal from one flat face in r²SCAN+rVV10 put 28 of 38 like pairs (74%) in the measured order, where the mark was 75% and chance gives 50%. Those cases rest on seven slabs, and no other ligand or sort of surface was tested.", "A search with twice the effort and another seed led DFT to a form of one of the changed surfaces over 0.1 eV lower in 11 of 46 repeated cases (by up to 1.33 eV). Those repeats were made without any deeper search. On halides, slabs with 1.5 to 2.1 times the atoms changed 12 cases' energies by 0.076 eV on average (2.1% of their mean size), and by at most 0.22. VASP, on the same structures and where it found the same total moments, changed 26 cases' energies by 0.035 eV on average (1.3% of their mean size), and by at most 0.18. A finer k-mesh changed 24 cases' energies by 0.007 eV on average (0.2% of their mean size), and by at most 0.08.", "With two or more ligands on the atom, one search alone can miss a far lower form. ", "Molecules and crystals passed our check of the changes between like cases, against measured or tabulated enthalpies, which include the vibrations that these energies lack. r²SCAN+rVV10's mean errors, with their shares of the enthalpies' mean size, were 0.17 eV (5%) for 19 sublimations of halides, 0.10 eV (9%) for 13 gaseous dimers and adducts, 0.31 eV (33%) for 9 gas reactions that each exchange two to four F for Cl (half of it from InF₃ alone) and 0.33 eV (35%) for 4 reactions that form gaseous acetylacetonates. In the first two groups its values mostly lie above the enthalpies. On r²SCAN+rVV10's structures the four shares were 4, 8, 50 and 52% in HSE06-D3(BJ); 11, 10, 39 and 46% in rev-vdW-DF2; 43, 42, 41 and 53% in RPBE; 4, 5, 35 and 24% in ωB97M-V.", "Energies are electronic ones, extrapolated to no smearing, with no zero-point, thermal or entropy terms and no spin–orbit coupling. They hold for this slab and coverage, and the slab's size wasn't varied for this case.", "These are differences between minima. No barrier was calculated, nor any decomposition of the ligands, and each gas is the one written molecule, though some would condense or form larger ones."], "values": [{"quantity": "energy to take up the last ligand from its acid", "definition": "[the surface with 1 CF₃COO on its Zr atom and 1 F fewer] + CF₃COOH → [the surface with 2 CF₃COO on its Zr atom and 2 F fewer] + HF", "eV": {"r²SCAN+rVV10": -0.39, "HSE06-D3(BJ)": -0.23, "rev-vdW-DF2": -0.23, "RPBE": 0.53, "ωB97M-V": -0.45}, "agreement": "The 4 methods with dispersion agree on the sign, and span 0.22 eV, or 56% of r²SCAN+rVV10's value. RPBE, without dispersion, has the opposite sign to r²SCAN+rVV10."}, {"quantity": "energy for the atom to leave with its ligands", "definition": "[the surface with 2 CF₃COO on its Zr atom and 2 F fewer] → [the surface without its Zr atom and 4 F] + ZrF₂(CF₃COO)₂", "eV": {"r²SCAN+rVV10": 3.48, "HSE06-D3(BJ)": 2.91, "rev-vdW-DF2": 2.52, "RPBE": -0.23, "ωB97M-V": 3.55}, "agreement": "The 4 methods with dispersion agree on the sign, and span 1.03 eV, or 30% of r²SCAN+rVV10's value. RPBE, without dispersion, has the opposite sign to r²SCAN+rVV10."}, {"quantity": "energy for the atom to leave as its plain halide", "definition": "[the starting surface] → [the surface without its Zr atom and 4 F] + ZrF₄", "eV": {"r²SCAN+rVV10": 2.1, "HSE06-D3(BJ)": 1.54, "rev-vdW-DF2": 1.21, "RPBE": -0.87, "ωB97M-V": 2.12}, "agreement": "The 4 methods with dispersion agree on the sign, and span 0.91 eV, or 43% of r²SCAN+rVV10's value. RPBE, without dispersion, has the opposite sign to r²SCAN+rVV10."}, {"quantity": "energy of the whole removal from this site", "definition": "[the starting surface] + 2 CF₃COOH → [the surface without its Zr atom and 4 F] + ZrF₂(CF₃COO)₂ + 2 HF", "eV": {"r²SCAN+rVV10": 2.53, "HSE06-D3(BJ)": 2.02, "rev-vdW-DF2": 1.78, "RPBE": 0.04, "ωB97M-V": 2.52}, "agreement": "The 4 methods with dispersion agree on the sign, and span 0.75 eV, or 30% of r²SCAN+rVV10's value. RPBE, without dispersion, has the same sign as r²SCAN+rVV10."}, {"quantity": "energy of the whole removal from the bulk crystal", "definition": "[one Zr atom's share of the bulk crystal] + 2 CF₃COOH → ZrF₂(CF₃COO)₂ + 2 HF", "eV": {"r²SCAN+rVV10": 3.03, "HSE06-D3(BJ)": 2.77, "rev-vdW-DF2": 2.45, "RPBE": 1.29, "ωB97M-V": 3.03}, "agreement": "The 4 methods with dispersion agree on the sign, and span 0.58 eV, or 19% of r²SCAN+rVV10's value. RPBE, without dispersion, has the same sign as r²SCAN+rVV10."}], "notes": ["HSE06-D3(BJ), rev-vdW-DF2 and above all RPBE put the prepared surface below the rebuilt one, which shifts their values wherever only one side is rebuilt.", "With 1 CF₃COO, 1 of the surface's own F has gone to a new site, and that state's energy includes this, on which the methods can differ much."], "states": {"about": "All of these are r²SCAN+rVV10's, unless a key names another method. An atom's number is its place in the cell, and a bonded neighbour is any atom within about 1.3 times the sum of the covalent radii. A slab's gap and edges are those of the whole thin slab at its k-points, surface states and underside included, so they aren't the material's own. Where a molecule has no bound empty level, its LUMO is a state of its box. The dipole is the whole cell's, and is positive where its positive end is on top. Numbers differ from state to state. Positions are those of the reacting atom, its ligands and their bonded neighbours, or of the atoms around a vacancy, with the vacuum along +z.", "each": [{"state": "the starting surface", "formula": "Zr₃₃F₁₃₂", "other_starts_relaxed_by_dft_lie_higher_by_eV": [0.06], "bonded_neighbours_Å": {"Zr161": "F164 1.88, F146 2.00, F165 2.04, F162 2.07, F141 2.07, F163 2.08"}, "bonds_that_tie_it_to_the_surface_Å": {"Zr161": [2.0, 2.04, 2.07, 2.07, 2.08]}, "bader_charges_e": {"Zr161": 2.88}, "gap_eV": {"r²SCAN+rVV10": 5.35, "HSE06-D3(BJ)": 6.89}, "band_edges_from_the_vacuum_eV": {"r²SCAN+rVV10": {"highest_filled": -10.2, "lowest_empty": -4.84}, "HSE06-D3(BJ)": {"highest_filled": -11.37, "lowest_empty": -4.48}}, "dipole_e_Å": 0.36, "positions_Å": "F141 9.02 8.54 17.37; F146 10.94 7.50 18.76; Zr161 9.47 8.69 19.39; F162 7.69 9.72 19.18; F163 10.50 10.39 18.79; F164 9.75 8.88 21.24; F165 8.31 7.00 19.41"}, {"state": "the surface with 1 CF₃COO on its Zr atom and 1 F fewer", "formula": "Zr₃₃C₂O₂F₁₃₄", "other_starts_relaxed_by_dft_lie_higher_by_eV": [0.19, 0.24, 0.34, 0.36], "bonded_neighbours_Å": {"Zr161": "F162 1.88, F163 1.98, F164 2.05, F146 2.07, F141 2.09, O165 2.15"}, "bonds_that_tie_it_to_the_surface_Å": {"Zr161": [1.98, 2.05, 2.07, 2.09]}, "ligands'_bonds_to_metal_atoms_Å": ["CF₃COO: O165–Zr161 2.15, O171–Zr26 2.15"], "rise_from_its_starting_place_Å": 0.29, "bader_charges_e": {"Zr161": 2.86, "O165": -1.25, "O171": -1.24, "sum over the ligands": -0.68}, "gap_eV": {"r²SCAN+rVV10": 4.68, "HSE06-D3(BJ)": 6.02}, "dipole_e_Å": 0.33}, {"state": "the surface with 2 CF₃COO on its Zr atom and 2 F fewer", "formula": "Zr₃₃C₄O₄F₁₃₆", "other_starts_relaxed_by_dft_lie_higher_by_eV": [0.21, 0.56, 0.6, 0.7], "bonded_neighbours_Å": {"Zr160": "F162 1.88, F161 2.07, F163 2.09, F146 2.10, F141 2.19, O164 2.18, O171 2.20"}, "bonds_that_tie_it_to_the_surface_Å": {"Zr160": [2.07, 2.09, 2.1, 2.19]}, "ligands'_bonds_to_metal_atoms_Å": ["CF₃COO: O164–Zr160 2.18, O170–Zr26 2.15", "CF₃COO: O171–Zr160 2.20, O177–Zr23 2.11"], "rise_from_its_starting_place_Å": 0.32, "bader_charges_e": {"Zr160": 2.87, "O164": -1.25, "O170": -1.23, "O171": -1.22, "O177": -1.24, "sum over the ligands": -1.35}, "gap_eV": {"r²SCAN+rVV10": 4.43, "HSE06-D3(BJ)": 5.77}, "band_edges_from_the_vacuum_eV": {"r²SCAN+rVV10": {"highest_filled": -9.44, "lowest_empty": -5.01}, "HSE06-D3(BJ)": {"highest_filled": -10.42, "lowest_empty": -4.65}}, "dipole_e_Å": 0.24, "positions_Å": "Zr23 11.16 11.16 16.99; Zr26 12.35 7.24 17.10; F141 7.69 9.56 19.21; F146 10.71 7.37 18.46; Zr160 9.62 8.67 19.70; F161 9.87 9.78 17.98; F162 9.26 8.20 21.49; F163 8.34 7.09 19.18; O164 11.71 8.81 20.29; C165 12.83 8.32 20.04; C166 13.87 8.41 21.19; F167 13.74 9.55 21.86; F168 15.11 8.32 20.73; F169 13.64 7.38 22.02; O170 13.21 7.70 19.02; O171 9.86 10.73 20.42; C172 10.57 11.67 20.02; C173 10.53 13.00 20.82; F174 9.69 12.93 21.83; F175 10.16 13.98 20.00; F176 11.76 13.26 21.29; O177 11.36 11.67 19.03"}, {"state": "CF₃COOH", "formula": "C₂HO₂F₃", "bonded_neighbours_Å": {"H1": "O2 0.97"}, "bader_charges_e": {"H1": 0.61, "O8": -1.18}}, {"state": "HF", "formula": "HF", "bonded_neighbours_Å": {"H1": "F2 0.92"}, "bader_charges_e": {"H1": 0.72, "F2": -0.72}}, {"state": "the surface without its Zr atom and 4 F", "formula": "Zr₃₂F₁₂₈", "other_starts_relaxed_by_dft_lie_higher_by_eV": [0.28], "bonded_neighbours_Å": {"F141": "Zr21 1.88", "F160": "Zr23 1.87", "Zr21": "F141 1.88, F142 1.91, F114 2.12, F111 2.14, F127 2.17, F110 2.21, F128 2.25", "Zr30": "F147 1.87, F128 2.02, F117 2.04, F134 2.04, F139 2.05, F109 2.12", "Zr26": "F148 1.87, F118 2.07, F122 2.08, F120 2.08, F125 2.10, F126 2.15, F121 2.20", "Zr22": "8 F at 2.07 to 2.14"}, "gap_eV": {"r²SCAN+rVV10": 5.56, "HSE06-D3(BJ)": 7.06}, "dipole_e_Å": 0.02, "positions_Å": "Zr21 5.99 9.62 17.95; Zr22 8.85 8.41 15.14; Zr26 12.36 7.21 17.04; Zr30 7.30 5.73 17.91; F141 6.92 10.15 19.50; F160 11.33 11.30 18.92"}, {"state": "ZrF₂(CF₃COO)₂", "formula": "ZrC₄O₄F₈", "other_starts_relaxed_by_dft_lie_higher_by_eV": [0.05], "bonded_neighbours_Å": {"Zr1": "F2 1.89, F3 1.89, O11 2.15, O10 2.15, O17 2.31, O4 2.31, C12 2.56, C5 2.56"}, "bader_charges_e": {"Zr1": 2.75, "F2": -0.67, "F3": -0.67, "O4": -1.22, "O10": -1.21, "O11": -1.21, "O17": -1.22}, "homo_lumo_gap_eV": {"r²SCAN+rVV10": 5.47, "HSE06-D3(BJ)": 6.87}, "positions_Å": "Zr1 7.77 8.15 11.08; F2 8.54 6.55 11.71; F3 6.23 8.41 12.15; O4 7.79 10.36 10.41; C5 8.78 10.50 11.15; C6 9.49 11.86 11.29; F7 10.77 11.73 10.96; F8 8.93 12.77 10.50; F9 9.41 12.28 12.56; O10 9.24 9.53 11.84; O11 6.79 7.64 9.24; C12 7.86 7.75 8.56; C13 7.77 7.48 7.04; F14 7.36 6.23 6.83; F15 8.95 7.66 6.45; F16 6.89 8.32 6.49; O17 8.94 8.05 9.10"}, {"state": "ZrF₄", "formula": "ZrF₄", "bonded_neighbours_Å": {"Zr1": "F5 1.90, F3 1.90, F2 1.90, F4 1.90"}, "bader_charges_e": {"Zr1": 2.75, "F5": -0.69}}]}, "run_times": ["r²SCAN+rVV10 relaxation in our DFT code, with the learned potential PET-MAD choosing the steps, 16 runs (160 to 177 atoms): 61 to 242 s each on 16 vCPUs (AMD EPYC, AMD EPYC 9755, Intel Xeon, Intel Xeon 6975P-C).", "r²SCAN+rVV10 single point in our DFT code, with a search for lower electronic states, 16 runs (160 to 177 atoms): 142 to 828 s each on 16 vCPUs (AMD EPYC, AMD EPYC 9755, Intel Xeon, Intel Xeon Platinum 8259CL).", "search for low forms with the learned potential PET-MAD and D3(BJ), 7 runs (160 to 177 atoms): 2,609 to 5,737 s each on 16 vCPUs (AMD EPYC, Intel Xeon).", "search for low forms with the learned potential PET-MAD and D3(BJ) (165 atoms): 3,458 s on 32 vCPUs (AMD EPYC).", "rev-vdW-DF2 single point in our DFT code, with a search for lower electronic states, 5 runs (160 to 177 atoms): 88 to 248 s each on 16 vCPUs (AMD EPYC, AMD EPYC 9755).", "RPBE single point in our DFT code, with a search for lower electronic states, 5 runs (160 to 177 atoms): 77 to 177 s each on 16 vCPUs (AMD EPYC, AMD EPYC 9755).", "HSE06-D3(BJ) single point in our DFT code, with a search for lower electronic states, 3 runs (165 to 177 atoms): 23 to 28 s each on one H100.", "ωB97M-V single point in our DFT code, with a search for lower electronic states, 3 runs (165 to 177 atoms): 79 to 87 s each on one H100.", "search for a molecule's low forms with the learned potential OrbMol-v2, 4 runs (2 to 17 atoms): 13 to 51 s each on 8 vCPUs (AMD EPYC, Intel Xeon).", "r²SCAN+rVV10 relaxation of a molecule in our DFT code, with the learned potential OrbMol-v2 choosing the steps, 5 runs (2 to 17 atoms): 12 to 126 s each on 16 vCPUs (AMD EPYC, Intel Xeon).", "r²SCAN+rVV10 single point of a molecule in our DFT code, with a search for lower electronic states, 3 runs (2 to 8 atoms): 32 to 44 s each on 8 vCPUs (AMD EPYC).", "rev-vdW-DF2 single point of a molecule in our DFT code, with a search for lower electronic states, 3 runs (2 to 8 atoms): 18 to 27 s each on 8 vCPUs (AMD EPYC).", "RPBE single point of a molecule in our DFT code, with a search for lower electronic states, 3 runs (2 to 8 atoms): 9 to 14 s each on 8 vCPUs (AMD EPYC).", "HSE06-D3(BJ) single point of a molecule in our DFT code, with a search for lower electronic states, 2 runs (5 to 8 atoms): 12 to 15 s each on one H200.", "ωB97M-V single point of a molecule in our DFT code, with a search for lower electronic states, 2 runs (5 to 8 atoms): 14 to 19 s each on one H200.", "HSE06-D3(BJ) single point of a molecule in our DFT code, with a search for lower electronic states (2 atoms): 19 s on 8 vCPUs (AMD EPYC).", "ωB97M-V single point of a molecule in our DFT code, with a search for lower electronic states (2 atoms): 66 s on 8 vCPUs (AMD EPYC).", "HSE06-D3(BJ) single point in our DFT code, with a search for lower electronic states, 2 runs (160 atoms): 21 to 22 s each on one H200.", "ωB97M-V single point in our DFT code, with a search for lower electronic states, 2 runs (160 atoms): 59 to 61 s each on one H200.", "r²SCAN+rVV10 single point of a molecule in our DFT code, with a search for lower electronic states, 2 runs (17 atoms): 58 to 69 s each on 16 vCPUs (AMD EPYC).", "rev-vdW-DF2 single point of a molecule in our DFT code, with a search for lower electronic states (17 atoms): 137 s on 16 vCPUs (Intel Xeon).", "RPBE single point of a molecule in our DFT code, with a search for lower electronic states (17 atoms): 22 s on 16 vCPUs (Intel Xeon).", "HSE06-D3(BJ) single point of a molecule in our DFT code, with a search for lower electronic states (17 atoms): 118 s on 16 vCPUs (Intel Xeon).", "ωB97M-V single point of a molecule in our DFT code, with a search for lower electronic states (17 atoms): 363 s on 16 vCPUs (Intel Xeon).", "r²SCAN+rVV10 single point of the bulk crystal in our DFT code, with a search for lower electronic states (30 atoms): 18 s on 16 vCPUs (AMD EPYC).", "rev-vdW-DF2 single point of the bulk crystal in our DFT code, with a search for lower electronic states (30 atoms): 11 s on 16 vCPUs (AMD EPYC).", "RPBE single point of the bulk crystal in our DFT code, with a search for lower electronic states (30 atoms): 10 s on 16 vCPUs (AMD EPYC).", "HSE06-D3(BJ) single point of the bulk crystal in our DFT code, with a search for lower electronic states (30 atoms): 23 s on one H200.", "ωB97M-V single point of the bulk crystal in our DFT code, with a search for lower electronic states (30 atoms): 36 s on one H200."]}